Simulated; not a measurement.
{"material": "amorphous Ta₀.₉Si₀.₁O₂.₄₅ on Ge", "family": "amorphous insulators on silicon, germanium and other cubic channels", "design": {"channel": "Ge", "host": "Ta", "guest": "Si", "share": 0.1, "nitrogen": 0}, "what": "one periodic stack of amorphous Ta₀.₉Si₀.₁O₂.₄₅ and Ge(001), with two interfaces", "formula": "Ta32Ge88O104Si4", "method": "A stack is periodic, with two abrupt interfaces on Ge(001), and has no native oxide, interlayer, hydrogen or fixed charge. The insulator has just enough extra anions to take the electrons of the faces' cut bonds. The insulator was melted and quenched between the faces by the learned potential PET-MAD, with every mass set to 25 u, under restraints that keep the channel whole, its back bonds free of anions, the anions apart and the film unpolarised. Then r²SCAN relaxed it for up to about eight steps at one k-point, with the channel's inner planes held, and lined up the two sides by the potentials at their atoms. The insulator's edges are medians over 6 cells of the glass alone, which PET-MAD quenched and r²SCAN relaxed. They are from PBE0 with 1/ε∞ of exact exchange, in one snapshot of PET-MAD's zero-point and 300 K vibrations. The channel's edges are HSE06's at r²SCAN's lattice, with the valence edge raised as spin–orbit coupling raises r²SCAN's. The code is our DFT code, but for the channel's lattice and spin–orbit shift and the glass's ε∞, which are VASP's.", "check_against_measurements": {"summary": "This method failed its check, against internal photoemission from one group on 12 channels and photoemission from seven groups on silicon. Between channels, a change in the insulator's conduction edge over the channel's valence edge was 0.68 eV off (root mean square), where 0.5 was allowed and predicting no change gives 0.70. A change of insulator was 0.69 eV off for electrons, against 0.64, and 0.87 for holes, against 0.92. Without silica, both were about twice as far off as predicting no change. Against internal photoemission, the conduction edges of insulators other than silica lay 0.5 eV too low on silicon, on average, and 0.5 eV too high on germanium. Barriers for holes were 0.7 eV too high on average, and Al₂O₃'s and HfO₂'s on silicon 0.9 to 2.3 eV too high. Nine of the alloy channels weren't compared, SiGe among them. The channel's gap, which the barrier for electrons subtracts, is unchecked, as are the density, the permittivity and the bonds.", "properties": {}}, "caveats": ["The potential feels no long-range field, and it sets where the ions near the interface end up, and so the interface's dipole. Melting eight pairs again in r²SCAN moved their mean barriers by up to 0.7 eV, and the standard errors leave that out.", "A stack has a gap if r²SCAN gives it over 0.3 eV at its one k-point. The others are averaged in, and the mean is unsound if they are the majority.", "By our own rule, a cell is partly crystallised if its cations' strongest Bragg peak is over half a perfect crystal's. Glassy ones have 0.15 to 0.4 of it, and some lie between.", "The hybrid's gaps of these glasses can miss those of real films by about 2 eV either way. Silica's is 9.9 eV against a measured 8.9 (Afanas'ev and Stesmans, 2000)."], "this_stack": {"electron_barrier_ev": 1.742, "hole_barrier_ev": 3.429, "r2scan_gap_at_one_k_point_ev": 0.498}, "mean_of_all_stacks": {"electron_barrier_ev": 1.651, "hole_barrier_ev": 3.52, "percent_with_a_gap": 100.0}, "partly_crystallised": false, "strongest_bragg_peak_of_the_cations": 0.195, "mean_atom_of_the_channel_faces": {"bonds_to_insulator_anions": 2.125, "bonds_to_insulator_cations": 0.062, "bonds_along_the_face": 0.0, "share_with_under_four_bonds": 0.062}, "largest_force_left_ev_angstrom": 0.244, "quench_ps": 13.8, "structure_from_learned_potential": {"lattice_angstrom": [[11.361, 0.0, 0.0], [0.0, 11.361, 0.0], [0.0, 0.0, 35.921]], "sites_fractional": [["Ge", 0.9861, 0.9706, 0.3966], ["Ge", 0.2302, 0.1788, 0.3961], ["Ge", 0.952, 0.4504, 0.3964], ["Ge", 0.2591, 0.7698, 0.395], ["Ge", 0.5495, 0.0422, 0.3894], ["Ge", 0.7459, 0.2524, 0.3813], ["Ge", 0.5597, 0.5508, 0.4138], ["Ge", 0.7691, 0.7579, 0.387], ["Ge", 0.1315, 0.3627, 0.3639], ["Ge", 0.3858, 0.1244, 0.3518], ["Ge", 0.1223, 0.8716, 0.3536], ["Ge", 0.3978, 0.6269, 0.3633], ["Ge", 0.612, 0.3974, 0.3561], ["Ge", 0.8829, 0.1138, 0.3543], ["Ge", 0.634, 0.8814, 0.3524], ["Ge", 0.8793, 0.6106, 0.3529], ["Ge", 0.0071, 0.2499, 0.3182], ["Ge", 0.2504, 0.9984, 0.3155], ["Ge", 0.0007, 0.7442, 0.3156], ["Ge", 0.2548, 0.5033, 0.3225], ["Ge", 0.5028, 0.26, 0.3155], ["Ge", 0.7548, 0.0027, 0.3138], ["Ge", 0.4998, 0.7526, 0.3175], ["Ge", 0.7468, 0.4982, 0.3145], ["Ge", 0.125, 0.125, 0.2767], ["Ge", 0.375, 0.375, 0.2767], ["Ge", 0.125, 0.625, 0.2767], ["Ge", 0.375, 0.875, 0.2767], ["Ge", 0.625, 0.125, 0.2767], ["Ge", 0.875, 0.375, 0.2767], ["Ge", 0.625, 0.625, 0.2767], ["Ge", 0.875, 0.875, 0.2767], ["Ge", 0.0, 0.0, 0.2372], ["Ge", 0.25, 0.25, 0.2372], ["Ge", 0.0, 0.5, 0.2372], ["Ge", 0.25, 0.75, 0.2372], ["Ge", 0.5, 0.0, 0.2372], ["Ge", 0.75, 0.25, 0.2372], ["Ge", 0.5, 0.5, 0.2372], ["Ge", 0.75, 0.75, 0.2372], ["Ge", 0.125, 0.375, 0.1977], ["Ge", 0.375, 0.125, 0.1977], ["Ge", 0.125, 0.875, 0.1977], ["Ge", 0.375, 0.625, 0.1977], ["Ge", 0.625, 0.375, 0.1977], ["Ge", 0.875, 0.125, 0.1977], ["Ge", 0.625, 0.875, 0.1977], ["Ge", 0.875, 0.625, 0.1977], ["Ge", 0.0, 0.25, 0.1581], ["Ge", 0.25, 0.0, 0.1581], ["Ge", 0.0, 0.75, 0.1581], ["Ge", 0.25, 0.5, 0.1581], ["Ge", 0.5, 0.25, 0.1581], ["Ge", 0.75, 0.0, 0.1581], ["Ge", 0.5, 0.75, 0.1581], ["Ge", 0.75, 0.5, 0.1581], ["Ge", 0.125, 0.125, 0.1186], ["Ge", 0.375, 0.375, 0.1186], ["Ge", 0.125, 0.625, 0.1186], ["Ge", 0.375, 0.875, 0.1186], ["Ge", 0.625, 0.125, 0.1186], ["Ge", 0.875, 0.375, 0.1186], ["Ge", 0.625, 0.625, 0.1186], ["Ge", 0.875, 0.875, 0.1186], ["Ge", 0.0074, 0.9942, 0.0772], ["Ge", 0.246, 0.2541, 0.0758], ["Ge", 0.0125, 0.4939, 0.08], ["Ge", 0.2475, 0.7485, 0.0762], ["Ge", 0.4922, 0.0106, 0.0804], ["Ge", 0.7569, 0.2361, 0.0787], ["Ge", 0.503, 0.4975, 0.0789], ["Ge", 0.7486, 0.7522, 0.0791], ["Ge", 0.1395, 0.394, 0.0326], ["Ge", 0.3661, 0.1211, 0.0375], ["Ge", 0.11, 0.8568, 0.034], ["Ge", 0.3893, 0.6312, 0.0378], ["Ge", 0.6222, 0.3565, 0.0434], ["Ge", 0.8863, 0.1184, 0.0357], ["Ge", 0.6235, 0.8948, 0.043], ["Ge", 0.8856, 0.6202, 0.046], ["Ge", 0.9747, 0.2896, 0.9999], ["Ge", 0.2578, 0.9738, 0.9982], ["Ge", 0.9733, 0.7188, 0.9904], ["Ge", 0.3158, 0.496, 0.9886], ["Ge", 0.4896, 0.2529, 0.9996], ["Ge", 0.7759, 0.9655, 0.9971], ["Ge", 0.4861, 0.7937, 0.0027], ["Ge", 0.7656, 0.4771, 0.0137], ["O", 0.0562, 0.7083, 0.7994], ["Ta", 0.9575, 0.7967, 0.6319], ["O", 0.5829, 0.4449, 0.7439], ["O", 0.669, 0.5788, 0.6894], ["O", 0.392, 0.934, 0.7508], ["O", 0.9154, 0.8708, 0.6795], ["Ta", 0.2389, 0.0102, 0.7436], ["Ta", 0.6929, 0.3219, 0.6305], ["O", 0.074, 0.975, 0.7297], ["O", 0.5834, 0.7863, 0.9647], ["O", 0.9735, 0.5024, 0.8183], ["O", 0.9785, 0.1399, 0.5879], ["O", 0.7026, 0.027, 0.8098], ["O", 0.3709, 0.9178, 0.6363], ["O", 0.066, 0.5827, 0.8848], ["O", 0.8366, 0.5425, 0.8721], ["Ta", 0.9239, 0.9922, 0.7143], ["O", 0.4473, 0.7199, 0.893], ["O", 0.8437, 0.1957, 0.8898], ["Ta", 0.5035, 0.2389, 0.9071], ["O", 0.6697, 0.5737, 0.9891], ["Ta", 0.7233, 0.6945, 0.9561], ["O", 0.8812, 0.6331, 0.957], ["O", 0.2911, 0.8759, 0.43], ["Ta", 0.3421, 0.8271, 0.873], ["O", 0.2777, 0.3187, 0.8225], ["O", 0.8679, 0.4764, 0.687], ["O", 0.5843, 0.5822, 0.8538], ["O", 0.3828, 0.8312, 0.563], ["O", 0.3192, 0.3777, 0.7445], ["O", 0.1891, 0.9568, 0.8635], ["O", 0.0253, 0.2524, 0.9542], ["O", 0.1695, 0.4951, 0.7837], ["O", 0.8131, 0.8096, 0.9928], ["O", 0.0519, 0.3346, 0.7377], ["Ta", 0.6598, 0.6484, 0.639], ["O", 0.8032, 0.2332, 0.8176], ["Ta", 0.8724, 0.0255, 0.5718], ["O", 0.2073, 0.0295, 0.9542], ["O", 0.051, 0.2606, 0.8025], ["O", 0.2881, 0.1131, 0.4378], ["Ta", 0.996, 0.2087, 0.6392], ["O", 0.8016, 0.9919, 0.9488], ["Ta", 0.0808, 0.6222, 0.4627], ["O", 0.9307, 0.8762, 0.5841], ["O", 0.9736, 0.5139, 0.441], ["O", 0.3256, 0.4181, 0.6356], ["O", 0.0366, 0.6661, 0.6299], ["O", 0.2311, 0.7484, 0.8417], ["Ta", 0.227, 0.0006, 0.6382], ["O", 0.723, 0.0526, 0.5432], ["O", 0.6667, 0.4773, 0.6211], ["O", 0.5753, 0.9128, 0.5985], ["O", 0.1593, 0.6786, 0.4207], ["O", 0.3491, 0.191, 0.912], ["Ta", 0.3018, 0.5476, 0.6599], ["O", 0.8416, 0.3458, 0.4089], ["O", 0.0389, 0.3506, 0.6604], ["Ta", 0.334, 0.9716, 0.5443], ["Ta", 0.2368, 0.0625, 0.9039], ["Ta", 0.7839, 0.8907, 0.7976], ["O", 0.6412, 0.6044, 0.9183], ["O", 0.0065, 0.8141, 0.8791], ["O", 0.6269, 0.8271, 0.7739], ["Ta", 0.9049, 0.2652, 0.7774], ["O", 0.3745, 0.978, 0.4917], ["O", 0.5968, 0.2167, 0.6046], ["Ta", 0.0377, 0.918, 0.493], ["Ta", 0.024, 0.4591, 0.7036], ["O", 0.0165, 0.7528, 0.4912], ["Ta", 0.719, 0.6551, 0.8692], ["Ta", 0.4308, 0.4993, 0.7513], ["O", 0.6762, 0.3123, 0.683], ["O", 0.1554, 0.5422, 0.6868], ["O", 0.7986, 0.7255, 0.6302], ["O", 0.1053, 0.6462, 0.9674], ["Si", 0.3944, 0.3873, 0.8377], ["O", 0.3835, 0.3565, 0.9833], ["Ta", 0.1924, 0.3246, 0.7781], ["O", 0.186, 0.9224, 0.788], ["Ta", 0.6116, 0.0593, 0.5815], ["Ta", 0.0025, 0.2239, 0.904], ["Ta", 0.4566, 0.7883, 0.6139], ["O", 0.5689, 0.6703, 0.5952], ["Ta", 0.7214, 0.4421, 0.7131], ["O", 0.8552, 0.3812, 0.9857], ["O", 0.9448, 0.9133, 0.8104], ["O", 0.7725, 0.7778, 0.9073], ["O", 0.1728, 0.9462, 0.5182], ["O", 0.5531, 0.7602, 0.6583], ["O", 0.4398, 0.8543, 0.8282], ["O", 0.4659, 0.071, 0.5542], ["O", 0.9918, 0.5661, 0.7454], ["O", 0.3739, 0.8813, 0.9827], ["O", 0.8883, 0.1356, 0.7482], ["O", 0.1044, 0.8988, 0.6372], ["O", 0.7654, 0.0469, 0.611], ["O", 0.2454, 0.031, 0.5847], ["O", 0.2327, 0.7769, 0.9143], ["Si", 0.3591, 0.9902, 0.4479], ["O", 0.411, 0.5481, 0.6992], ["O", 0.6715, 0.6641, 0.4138], ["O", 0.9957, 0.8288, 0.9483], ["O", 0.55, 0.1966, 0.958], ["O", 0.8136, 0.9747, 0.8682], ["O", 0.3649, 0.4836, 0.8702], ["O", 0.2358, 0.1623, 0.7596], ["O", 0.0097, 0.0451, 0.909], ["O", 0.1009, 0.1033, 0.3857], ["O", 0.0339, 0.9754, 0.4445], ["O", 0.338, 0.6742, 0.6271], ["O", 0.8458, 0.2934, 0.6203], ["O", 0.6107, 0.1315, 0.8827], ["O", 0.2604, 0.0229, 0.6921], ["O", 0.1816, 0.5428, 0.4885], ["Ta", 0.473, 0.5533, 0.9037], ["O", 0.4802, 0.2892, 0.8545], ["O", 0.492, 0.9899, 0.4311], ["Ta", 0.9001, 0.9204, 0.9112], ["O", 0.1496, 0.1934, 0.8825], ["O", 0.9251, 0.1145, 0.6752], ["O", 0.4198, 0.6676, 0.7646], ["O", 0.7602, 0.7528, 0.8284], ["O", 0.1501, 0.1534, 0.6401], ["O", 0.8209, 0.908, 0.7466], ["Ta", 0.1006, 0.8488, 0.8261], ["Si", 0.9709, 0.5003, 0.8635], ["Si", 0.0499, 0.5732, 0.7865], ["O", 0.368, 0.5577, 0.9453], ["O", 0.817, 0.3874, 0.7542], ["O", 0.8752, 0.8483, 0.4093], ["Ta", 0.7459, 0.1202, 0.8544], ["O", 0.4429, 0.4603, 0.8027], ["O", 0.9915, 0.371, 0.8799], ["O", 0.5358, 0.3982, 0.9163], ["Ta", 0.4687, 0.8175, 0.7789], ["Ta", 0.0894, 0.7102, 0.9186], ["O", 0.6501, 0.1513, 0.4057], ["O", 0.9262, 0.0001, 0.5184], ["O", 0.3799, 0.9739, 0.8962]]}, "structure_after_r2scan": {"lattice_angstrom": [[11.361, 0.0, 0.0], [0.0, 11.361, 0.0], [0.0, 0.0, 35.921]], "sites_fractional": [["Ge", 0.9878, 0.9757, 0.3976], ["Ge", 0.23, 0.1775, 0.3976], ["Ge", 0.9554, 0.4532, 0.3961], ["Ge", 0.2638, 0.7663, 0.3946], ["Ge", 0.5516, 0.048, 0.3952], ["Ge", 0.7465, 0.2573, 0.3834], ["Ge", 0.5631, 0.5584, 0.4183], ["Ge", 0.7696, 0.761, 0.3897], ["Ge", 0.1311, 0.3629, 0.3632], ["Ge", 0.3877, 0.122, 0.3538], ["Ge", 0.1205, 0.8671, 0.3543], ["Ge", 0.4, 0.6223, 0.3624], ["Ge", 0.6075, 0.4015, 0.3577], ["Ge", 0.8798, 0.1161, 0.3544], ["Ge", 0.631, 0.8842, 0.3556], ["Ge", 0.8755, 0.6126, 0.3539], ["Ge", 0.0057, 0.2494, 0.3183], ["Ge", 0.2505, 0.9965, 0.317], ["Ge", 0.9983, 0.7427, 0.3158], ["Ge", 0.2549, 0.5033, 0.3219], ["Ge", 0.5032, 0.2591, 0.3167], ["Ge", 0.7521, 0.0011, 0.3148], ["Ge", 0.5005, 0.7533, 0.3182], ["Ge", 0.7448, 0.4969, 0.3154], ["Ge", 0.125, 0.125, 0.2767], ["Ge", 0.375, 0.375, 0.2767], ["Ge", 0.125, 0.625, 0.2767], ["Ge", 0.375, 0.875, 0.2767], ["Ge", 0.625, 0.125, 0.2767], ["Ge", 0.875, 0.375, 0.2767], ["Ge", 0.625, 0.625, 0.2767], ["Ge", 0.875, 0.875, 0.2767], ["Ge", 0.0, 0.0, 0.2372], ["Ge", 0.25, 0.25, 0.2372], ["Ge", 0.0, 0.5, 0.2372], ["Ge", 0.25, 0.75, 0.2372], ["Ge", 0.5, 0.0, 0.2372], ["Ge", 0.75, 0.25, 0.2372], ["Ge", 0.5, 0.5, 0.2372], ["Ge", 0.75, 0.75, 0.2372], ["Ge", 0.125, 0.375, 0.1977], ["Ge", 0.375, 0.125, 0.1977], ["Ge", 0.125, 0.875, 0.1977], ["Ge", 0.375, 0.625, 0.1977], ["Ge", 0.625, 0.375, 0.1977], ["Ge", 0.875, 0.125, 0.1977], ["Ge", 0.625, 0.875, 0.1977], ["Ge", 0.875, 0.625, 0.1977], ["Ge", 0.0, 0.25, 0.1581], ["Ge", 0.25, 0.0, 0.1581], ["Ge", 0.0, 0.75, 0.1581], ["Ge", 0.25, 0.5, 0.1581], ["Ge", 0.5, 0.25, 0.1581], ["Ge", 0.75, 0.0, 0.1581], ["Ge", 0.5, 0.75, 0.1581], ["Ge", 0.75, 0.5, 0.1581], ["Ge", 0.125, 0.125, 0.1186], ["Ge", 0.375, 0.375, 0.1186], ["Ge", 0.125, 0.625, 0.1186], ["Ge", 0.375, 0.875, 0.1186], ["Ge", 0.625, 0.125, 0.1186], ["Ge", 0.875, 0.375, 0.1186], ["Ge", 0.625, 0.625, 0.1186], ["Ge", 0.875, 0.875, 0.1186], ["Ge", 0.0049, 0.9965, 0.0777], ["Ge", 0.2452, 0.2556, 0.0758], ["Ge", 0.0111, 0.4951, 0.08], ["Ge", 0.2446, 0.7497, 0.0765], ["Ge", 0.4895, 0.0129, 0.0809], ["Ge", 0.7539, 0.2376, 0.0793], ["Ge", 0.5009, 0.498, 0.0794], ["Ge", 0.7475, 0.7533, 0.0803], ["Ge", 0.134, 0.3923, 0.0318], ["Ge", 0.3649, 0.1232, 0.0367], ["Ge", 0.104, 0.8582, 0.0345], ["Ge", 0.3855, 0.631, 0.0385], ["Ge", 0.6185, 0.357, 0.0435], ["Ge", 0.8801, 0.1178, 0.0364], ["Ge", 0.6198, 0.8933, 0.045], ["Ge", 0.8807, 0.6213, 0.0467], ["Ge", 0.9677, 0.2869, 0.0013], ["Ge", 0.2525, 0.9732, 0.0002], ["Ge", 0.963, 0.7254, 0.9927], ["Ge", 0.3082, 0.4972, 0.9908], ["Ge", 0.4877, 0.2557, 0.9991], ["Ge", 0.7668, 0.9643, 0.9991], ["Ge", 0.4815, 0.7946, 0.0056], ["Ge", 0.7616, 0.478, 0.015], ["O", 0.0445, 0.7109, 0.7997], ["Ta", 0.9526, 0.7833, 0.6307], ["O", 0.5306, 0.4659, 0.7372], ["O", 0.5952, 0.5507, 0.6722], ["O", 0.3662, 0.9378, 0.749], ["O", 0.9022, 0.8458, 0.6766], ["Ta", 0.2134, 0.0105, 0.7431], ["Ta", 0.6748, 0.3292, 0.6209], ["O", 0.0567, 0.9494, 0.7275], ["O", 0.5777, 0.7859, 0.9673], ["O", 0.9965, 0.4978, 0.8245], ["O", 0.9547, 0.1247, 0.5888], ["O", 0.6915, 0.0178, 0.8079], ["O", 0.3493, 0.9305, 0.6395], ["O", 0.0568, 0.5929, 0.8901], ["O", 0.8312, 0.5444, 0.8712], ["Ta", 0.9073, 0.9716, 0.7121], ["O", 0.435, 0.7233, 0.8914], ["O", 0.8426, 0.2029, 0.8802], ["Ta", 0.4872, 0.2435, 0.9052], ["O", 0.6635, 0.5683, 0.9885], ["Ta", 0.714, 0.6925, 0.957], ["O", 0.8732, 0.6366, 0.9593], ["O", 0.3148, 0.8935, 0.4179], ["Ta", 0.3286, 0.8315, 0.8722], ["O", 0.2304, 0.3364, 0.8242], ["O", 0.8058, 0.532, 0.693], ["O", 0.5721, 0.5709, 0.8551], ["O", 0.352, 0.8362, 0.5661], ["O", 0.2905, 0.3555, 0.7454], ["O", 0.1763, 0.9594, 0.8646], ["O", 0.0093, 0.2421, 0.9556], ["O", 0.161, 0.5063, 0.7755], ["O", 0.8051, 0.809, 0.995], ["O", 0.0176, 0.3403, 0.7421], ["Ta", 0.6435, 0.6469, 0.6306], ["O", 0.7702, 0.2334, 0.8095], ["Ta", 0.8481, 0.0168, 0.5714], ["O", 0.1984, 0.0244, 0.9555], ["O", 0.0144, 0.2458, 0.8017], ["O", 0.2838, 0.1168, 0.4405], ["Ta", 0.9604, 0.2042, 0.6405], ["O", 0.782, 0.9877, 0.9504], ["Ta", 0.089, 0.6211, 0.4659], ["O", 0.9114, 0.8693, 0.5865], ["O", 0.9876, 0.5182, 0.4398], ["O", 0.2357, 0.4545, 0.6329], ["O", 0.0684, 0.6712, 0.6318], ["O", 0.2115, 0.75, 0.8441], ["Ta", 0.205, 0.0157, 0.6375], ["O", 0.7032, 0.0561, 0.5401], ["O", 0.6636, 0.4819, 0.6065], ["O", 0.5445, 0.9251, 0.596], ["O", 0.1925, 0.6869, 0.431], ["O", 0.3366, 0.191, 0.9173], ["Ta", 0.2136, 0.5829, 0.6571], ["O", 0.8459, 0.3494, 0.4099], ["O", 0.9548, 0.3365, 0.6719], ["Ta", 0.3085, 0.9718, 0.5433], ["Ta", 0.2306, 0.0623, 0.9058], ["Ta", 0.7643, 0.8789, 0.7953], ["O", 0.6258, 0.6073, 0.9187], ["O", 0.993, 0.8207, 0.8805], ["O", 0.6041, 0.8232, 0.7718], ["Ta", 0.8806, 0.2529, 0.7705], ["O", 0.3434, 0.9527, 0.4901], ["O", 0.5728, 0.2259, 0.5964], ["Ta", 0.0193, 0.9153, 0.4935], ["Ta", 0.952, 0.466, 0.7097], ["O", 0.0107, 0.7503, 0.491], ["Ta", 0.7054, 0.6487, 0.8696], ["Ta", 0.3701, 0.504, 0.7492], ["O", 0.648, 0.3192, 0.6731], ["O", 0.0753, 0.546, 0.6908], ["O", 0.8033, 0.697, 0.6258], ["O", 0.0983, 0.659, 0.97], ["Si", 0.3554, 0.3963, 0.8373], ["O", 0.378, 0.3596, 0.9861], ["Ta", 0.1581, 0.3222, 0.7774], ["O", 0.1631, 0.9274, 0.7895], ["Ta", 0.586, 0.067, 0.5756], ["Ta", 0.9921, 0.2229, 0.9046], ["Ta", 0.4364, 0.8019, 0.6166], ["O", 0.5395, 0.6781, 0.592], ["Ta", 0.6655, 0.4459, 0.7068], ["O", 0.8507, 0.3817, 0.9875], ["O", 0.9214, 0.9059, 0.8114], ["O", 0.7616, 0.7725, 0.9074], ["O", 0.144, 0.9532, 0.5231], ["O", 0.5585, 0.7725, 0.6539], ["O", 0.4191, 0.8573, 0.8262], ["O", 0.4429, 0.0726, 0.5473], ["O", 0.9439, 0.5573, 0.7557], ["O", 0.3674, 0.8785, 0.9855], ["O", 0.8773, 0.1132, 0.7453], ["O", 0.0862, 0.9085, 0.636], ["O", 0.7354, 0.0441, 0.6082], ["O", 0.2352, 0.0468, 0.5856], ["O", 0.2269, 0.7909, 0.9168], ["Si", 0.3573, 0.9938, 0.4478], ["O", 0.3101, 0.5581, 0.7025], ["O", 0.675, 0.6705, 0.4181], ["O", 0.982, 0.8359, 0.9499], ["O", 0.543, 0.2059, 0.9559], ["O", 0.7898, 0.981, 0.8706], ["O", 0.3414, 0.4945, 0.8706], ["O", 0.2004, 0.1583, 0.7626], ["O", 0.985, 0.0473, 0.9099], ["O", 0.0999, 0.1032, 0.3881], ["O", 0.0298, 0.981, 0.4463], ["O", 0.3209, 0.6936, 0.634], ["O", 0.8273, 0.2895, 0.6133], ["O", 0.6001, 0.1497, 0.8784], ["O", 0.2311, 0.0402, 0.6921], ["O", 0.1695, 0.5406, 0.4975], ["Ta", 0.4559, 0.5566, 0.9034], ["O", 0.4337, 0.2921, 0.8551], ["O", 0.497, 0.0125, 0.4395], ["Ta", 0.879, 0.9211, 0.9113], ["O", 0.1398, 0.1917, 0.8849], ["O", 0.8984, 0.0892, 0.6717], ["O", 0.3863, 0.6734, 0.7652], ["O", 0.7366, 0.7495, 0.8287], ["O", 0.1192, 0.1694, 0.6412], ["O", 0.807, 0.8857, 0.7437], ["Ta", 0.0822, 0.851, 0.8277], ["Si", 0.9696, 0.5047, 0.8683], ["Si", 0.0403, 0.5742, 0.7885], ["O", 0.3578, 0.5596, 0.9467], ["O", 0.7852, 0.3631, 0.7396], ["O", 0.8751, 0.854, 0.4113], ["Ta", 0.7332, 0.1249, 0.8501], ["O", 0.4041, 0.4627, 0.801], ["O", 0.9861, 0.3808, 0.8884], ["O", 0.5194, 0.4015, 0.9141], ["Ta", 0.4449, 0.8199, 0.7769], ["Ta", 0.0828, 0.7237, 0.9216], ["O", 0.6541, 0.1582, 0.4094], ["O", 0.896, 0.9792, 0.5184], ["O", 0.3733, 0.9791, 0.8948]]}, "definitions": "The barrier for holes is the channel's valence edge less the insulator's, and that for electrons is the insulator's conduction edge less the channel's. By our own rule, the glass's valence edge passes over one filled level for every 20 anions, which in oxides usually puts it 0.2 to 0.7 eV under the highest, and with nitrogen can put it further. Its conduction edge passes over up to as many empty levels that are spread over fewer than ten atoms.", "run_times": ["r²SCAN and HSE06 on the channel's crystal in our DFT code (8 atoms): 44 s on 16 vCPUs (Intel Xeon).", "melt, quench and vibrations of the glass with PET-MAD, 6 runs (100 atoms): 1,555 to 1,980 s each on 4 vCPUs (AMD EPYC).", "r²SCAN relaxation of the glass in our DFT code, 6 runs (100 atoms): 198 to 371 s each on 16 vCPUs (AMD EPYC, Intel Xeon).", "levels of the glass in our DFT code, once with HSE06 and twice with dielectric-dependent PBE0, 6 runs (100 atoms): 230 to 503 s each on 16 vCPUs (AMD EPYC, Intel Xeon).", "melt and quench of the insulator on the channel with PET-MAD, 10 runs (228 atoms): 847 to 4,644 s each on 16 vCPUs (AMD EPYC, Intel Xeon).", "r²SCAN relaxation of the stack in our DFT code, 10 runs (228 atoms): 261 to 422 s each on 16 vCPUs (AMD EPYC, Intel Xeon)."]}